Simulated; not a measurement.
{"formula": "KAmNb4O12", "space_group": "Amm2", "property": "refractive index and optical absorption", "method": {"name": "r²SCAN by independent particles, moved to HSE06's gap, without excitons, local fields, phonons or spin–orbit coupling", "program": "dft", "known_error": "We have no test on magnets, and in our tests on 54 other crystals with direct gaps over 1.2 eV, it missed the refractive index measured below the gap by 3% on average."}, "notes": ["Spin–orbit coupling, which is left out, splits a partly filled f shell, and may change the gap and this spectrum markedly.", "The onsets share the error of HSE06's gap. We have no test on such magnets, and in our tests on four magnetic dioxides of actinides HSE06 missed the measured gap by 0.3 eV on average.", "Coordinates of k are in the reciprocal axes of the conventional cell.", "The remaining notes are on the crystal's structure and ground state.", "Nearly all the compounds of Am from which the hull is built are copies of like elements' compounds, so a missing competing phase is likelier than usual.", "A partly filled 5f shell has several states in r²SCAN, and a calculation can end in one that is up to 0.1 eV per atom above the lowest, with another gap and another ranking of the magnetic orders. In our tests against measurement, r²SCAN bound trivalent americium too weakly, by about 0.8 eV for each Am atom, and tetravalent by 0.4. So it can make americium divalent where it really isn't.", "The ground state's moments on americium are the spins alone, without the orbital moments that spin–orbit coupling brings. In trivalent americium, the usual kind, the orbital moment cancels the spin, so americium may really have no moment.", "r²SCAN puts the filled 5f levels of americium too high and the empty ones too low, so the real gap may be much wider than r²SCAN's, as it was by 1.5 to 2 eV in our tests of three dioxides.", "With spin–orbit coupling a gap in r²SCAN is usually too narrow, so it needn't be nearer the real one than the gap without.", "r²SCAN can choose the wrong magnetic order, or give one to a crystal that really has none."], "caution": "Some of these results are doubtful; see the notes after them.", "values": {"refractive_index_at_long_wavelengths": 2.15, "electronic_permittivity": 4.61, "refractive_index_at_589_nm": 2.21, "refractive_index_at_589_nm_by_polarisation": {"along a": 2.25, "along b": 2.2, "along c": 2.18}, "birefringence_at_long_wavelengths": 0.051, "birefringence_at_589_nm": 0.066, "abbe_number": null, "onset_of_direct_absorption_at_1_per_μm_eV": 3.64, "onset_above_band_gap_eV": 1.01, "onset_of_direct_absorption_at_10_per_μm_eV": 5.09, "direct_absorption_at_589_nm_per_μm": 0, "efficiency_of_an_ideal_solar_cell_0.5_μm_thick_by_direct_absorption_percent": 2.9}, "structure": {"cell": {"a": 7.812, "b": 7.803, "c": 7.999}, "sites": [["K", "2a", 0, 0, -0.0023], ["Am", "2b", 0.5, 0, 0.4796], ["Nb", "8f", 0.2487, 0.2493, 0.7475], ["O", "4c", 0.2288, 0, 0.2404], ["O", "4c", 0.2994, 0, 0.7142], ["O", "4d", 0, 0.2191, 0.7344], ["O", "4e", 0.5, 0.2089, 0.2407], ["O", "8f", 0.2652, 0.2525, 0.983]], "relaxed_in": "r²SCAN", "starting_structure": "a guess, made by putting other elements into another crystal's structure, with its cell estimated from like compounds, by learned potentials and a fit to DFT's volumes"}, "ground_state": {"method": "r²SCAN", "program": "dft", "energy_above_hull_meV_per_atom": 77, "magnetic_order": "ferromagnetic", "kind_of_order_is_decided_in_this_method": false}, "notes_on_the_results": {"notes": ["Every transition is moved up by 2.09 eV, which makes the least direct gap 2.64 eV, as in HSE06. The band gap in HSE06 is 2.62 eV, and without phonons nothing is absorbed between the two. The calculated cell is nearly 4 copies of a smaller one, whose bands it folds together, so the least direct gap here may be an indirect gap of that smaller cell.", "The transition across r²SCAN's least direct gap, at the zone-boundary point k = (0, 0.5, 0.5) in this cell's folded zone, is forbidden or nearly so: its Kane energy 2|p|²/m is under 0.01 eV. No transition at that point up to 3.0 eV higher has a mean Kane energy of 1 eV.", "Direct absorption that is under 1 per μm, but can still matter in a thick piece, begins at the least direct gap of 2.64 eV.", "Some polarisation reaches 1 per μm at 2.68 eV, but from 2.86 to 3.39 eV none does, and only at 3.73 eV do they all. By axis, it is first reached at 2.68 eV along a, 3.73 eV along b and 3.65 eV along c. In between, the strongest absorption falls back to 0.01 per μm, at 3.19 eV.", "Up to 10 eV, the mean ε₂, smoothed by 0.1 eV, has a peak of 7.7 at 7.5 eV.", "The mean index rises by 0.0524 from 656 to 486 nm, for an Abbe number of 23.1, which doesn't count, since the crystal absorbs at or near those wavelengths.", "Sunlight (AM1.5G) offers 4.8 mA/cm² above the band gap of 2.62 eV, of which a film 500 nm thick on a mirror, with no reflection at its front, absorbs 1.4. With only the radiative loss of a perfect absorber with that gap, a film's efficiency would be 2.9%. That is as uncertain as the absorption near the edge.", "The shift exceeds the gap that it corrects, so the strength of the absorption near the edge is uncertain. Where that absorption is strong, the index is uncertain too, even at long wavelengths. In a magnet one shift for all transitions is crude, and those within an ion's own shell, which colour many such crystals, are missing. With Am, spin–orbit coupling could lower the edge by anything from almost nothing to about 1.2 eV, and no value from this spectrum is corrected for that. If p, d or f levels of Am form a band edge, spin–orbit coupling mixes them, which can brighten a weak or forbidden transition, though not one that parity forbids, and can shrink the spread between polarisations. r²SCAN misplaces the f levels of Am, so the transitions from or to them are unreliable.", "A weaker band lies below the main absorption, and the onset at 1 per μm may be either's.", "The remaining notes are on the crystal's structure and ground state.", "The magnetic order is undecided, since the lowest states are too close to rank with confidence.", "The gap depends on the order: in r²SCAN and on the same k-points, another state, with opposed spins and no net moment, has a gap that is 0.25 eV wider."]}, "run_times": {"this_property": ["HSE06 single point, 2 runs (18 atoms, 32 k-points, spin-polarised): 1.9 to 2.2 min each on 16 vCPUs (Intel Xeon).", "PBEsol+U single point, 2 runs (18 atoms, 16 k-points, spin-polarised): 22 to 24 s each on 4 vCPUs (Intel Xeon).", "PBEsol+U search for the lowest filling of the orbitals (18 atoms, 16 k-points, spin-polarised, light settings): 67 s on 4 vCPUs (Intel Xeon).", "r²SCAN single point with independent-particle optics, 2 runs (18 atoms, 256 k-points, spin-polarised): 2.0 min (1 k-point for the optics, 56 empty bands) and 9.3 min (86 empty bands, k·p interpolation between the k-points) on 16 vCPUs (Intel Xeon).", "Together these used 4.2 vCPU-hours."]}}